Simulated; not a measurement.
{"formula": "VCoP", "space_group": "Pnma", "property": "electric field gradients and quadrupole couplings", "method": {"name": "r²SCAN", "program": "dft", "known_error": "In our tests on 74 crystals, none a known magnet or with a U, 83 quadrupole couplings lay typically 10% from the measured ones, but small ones can be far off, and in four salts with nearly degenerate d orbitals Fe's Mössbauer splittings were mostly 1.6 to 3 times too large."}, "notes": ["The gradients are for atoms at rest. Vzz is the tensor's principal value of largest size. A coupling is the size of eQVzz/h, for the isotope's tabulated quadrupole moment Q (Stone, IAEA, INDC(NDS)-0833, 2021).", "The gradients are those of the magnetic state, whose order, uneven filling of the orbitals or slight distortion can give a site a gradient or an asymmetry that the structure's symmetry forbids. Where it makes a site's atoms differ, the largest is given. An NQR line leaves out the hyperfine field of that order, which would split it.", "The remaining notes are on the crystal's structure and ground state.", "r²SCAN can give a metal moments that are too large, or that the real one lacks, and can choose the wrong order."], "caution": "Some of these results are doubtful; see the notes after them.", "structure": {"cell": {"a": 5.818, "b": 3.545, "c": 6.621}, "sites": [["V", "4c", 0.0262, 0.25, 0.1728], ["Co", "4c", 0.1405, 0.25, 0.5619], ["P", "4c", 0.2661, 0.25, 0.8759]], "relaxed_in": "r²SCAN", "starting_structure": "a calculated one from the Materials Project"}, "values": {"sites": {"V": {"Vzz_1e21_V_per_m2": 2.12, "asymmetry": 0.9, "Vzz_axis": "at 86° to its shortest bond (to P)", "isotope": "51V", "quadrupole_coupling_size_MHz": 2.66, "highest_NQR_line_MHz": 0.521}, "Co": {"Vzz_1e21_V_per_m2": 0.96, "asymmetry": 0.41, "isotope": "59Co", "quadrupole_coupling_size_MHz": 9.73, "highest_NQR_line_MHz": 2.05}, "P": {"Vzz_1e21_V_per_m2": 0.24, "asymmetry": 0.48}}}, "ground_state": {"method": "r²SCAN", "program": "dft", "energy_above_hull_meV_per_atom": 0, "magnetic_order": "antiferromagnetic"}, "notes_on_the_results": {"notes": ["By Löwdin's projections, V's d orbitals hold 4.06 electrons, and dxy + dx²−y² − (dxz + dyz)/2 − dz² is +0.10, with z along the axis of Vzz. These counts move charge from anions to cations, so they compare only between sites with like neighbours, and to about 0.03 electron. A positive imbalance makes Vzz more positive, but uneven p orbitals, which aren't counted, often outweigh it.", "At Co and P, a coarser mesh of k-points may change the gradient by up to a quarter, or by 0.04 × 10²¹ V/m² where it is small.", "Where the asymmetry is near 1, Vzz's sign and axis say little.", "The remaining notes are on the crystal's structure and ground state.", "The ground state's bands, in r²SCAN, touch or overlap only slightly, and that functional can close a real gap."]}, "run_times": {"this_property": ["r²SCAN single point with electric field gradients, 2 runs (12 atoms, spin-polarised): 48 s (600 k-points) and 2.7 min (1,344 k-points) on 16 vCPUs.", "r²SCAN single point (12 atoms, 600 k-points, spin-polarised): 2.8 min on 16 vCPUs (AMD EPYC).", "Together these used 1.7 vCPU-hours."]}}